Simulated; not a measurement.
{"formula": "K2NaCo(NO2)6", "space_group": "Fm-3", "property": "band gap under pressure", "method": {"name": "r²SCAN+U (U = 2.3 eV on Co), from cells of slightly less and more volume with the shape and atoms relaxed, at 0 K", "program": "dft", "known_error": "In our tests of r²SCAN on nine mostly stiff crystals without moments, the gap's dE/d ln V was on average 1.0 eV from the measured one and its dE/dP 7 meV per GPa, though a soft crystal's error per GPa can be many times that."}, "notes": ["The remaining notes are on the crystal's structure and ground state.", "In a compound of low-spin Fe, Co or Ni without moments, the gap in r²SCAN+U can be too wide as well as too narrow."], "caution": "Some of these results are doubtful; see the notes after them.", "structure": {"cell": {"a": 10.186}, "sites": [["K", "8c", 0.25, 0.25, 0.25], ["Na", "4a", 0, 0, 0], ["Co", "4b", 0.5, 0.5, 0.5], ["N", "24e", 0.3084, 0, 0], ["O", "48h", 0, 0.1047, 0.2474]], "relaxed_in": "r²SCAN+U (U = 2.3 eV on Co)", "starting_structure": "a calculated one from the Materials Cloud three-dimensional crystals database, as copied in the data set Massive Atomic Diversity"}, "values": {"gap_slope_with_pressure_meV_per_GPa": -4.3, "gap_slope_with_log_volume_eV": 0.13, "least_direct_gap_slope_with_log_volume_eV": 0.07, "hydrostatic_bulk_modulus_GPa": 31.3}, "ground_state": {"method": "r²SCAN+U", "program": "dft", "energy_above_hull_meV_per_atom": 99, "band_gap_eV": 3.08, "magnetic_order": "none"}, "notes_on_the_results": {"notes": ["With 2% less and more volume (steps of 0.02 in ln V), and the shape and atoms relaxed, the pressure changes by +0.67 and −0.58 GPa, which is a bulk modulus of 31.3 GPa.", "The r²SCAN+U gap changes by −4 meV when squeezed and by +2 meV when stretched, so dE/d ln V is 0.13 eV and dE/dP is −4.3 meV per GPa.", "The least direct gap changes by −2 meV when squeezed and by +1 meV when stretched, so its dE/d ln V is 0.07 eV and its dE/dP is −2.2 meV per GPa.", "A slope of under 1 eV in the volume is within the method's error, so even its sign is unsure."]}, "run_times": {"this_property": ["r²SCAN+U relaxation in a fixed cell, 3 runs (22 atoms, 5×5×5 k-mesh): from 7 s (1 step) to 13 s (5 steps) on 16 vCPUs (AMD EPYC), summing to 31 s.", "r²SCAN+U single point with band energies, 3 runs (22 atoms, 5×5×5 k-mesh, bands at 13 k-points): 12 to 15 s each on 4 vCPUs (AMD EPYC), summing to 41 s.", "Together these used 11 vCPU-minutes."]}}